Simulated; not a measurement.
{"material": "amorphous La₄₉Ti₂₃Zr₁₆Hf₁₂ oxide", "nominal_atomic_percent": {"Hf": 4.36, "La": 17.79, "O": 63.7, "Ti": 8.35, "Zr": 5.81}, "how_its_cells_were_made": "The learned potential PET-MAD-S 1.6 cooled 6 melts of about 101 atoms (starting temperature 3700 to 4300 K) at 81 to 95 K/ps, with its pressure corrected to DFT's, to 45% of their starting temperature, and then to 300 K in a few ps. VASP, in r²SCAN+rVV10 without spin, then relaxed each glass's atoms and volume at 0 K. Springs kept the hot anions from pairing. So fast a quench leaves more disorder than a real glass has, and the composition may really crystallise or unmix.", "cell": "Number 4 of 5. One cell's values scatter about the glass's.", "atoms_in_the_cell": {"Hf": 5, "La": 18, "O": 63, "Ti": 8, "Zr": 5}, "structure": {"method": "A learned potential's quench, last relaxed in r²SCAN+rVV10 by our DFT code.", "cubic_cell_side_angstrom": 11.358, "positions_angstrom": {"Hf": [[2.43, 3.06, 0.64], [4.71, 8.83, 3.56], [1.81, 1.1, 9.66], [2.79, 7.78, 6.6], [9.44, 4.6, 6.74]], "La": [[5.32, 2.71, 9.87], [4.01, 9.57, 9.33], [5.46, 3.3, 2.33], [7.26, 0.05, 0.66], [10.01, 8.32, 6.91], [7.36, 5.99, 4.12], [11.33, 0.47, 1.48], [6.8, 2.78, 5.92], [6.71, 6.5, 8.28], [1.55, 2.59, 4.06], [9.73, 2.25, 10.08], [3.92, 0.54, 6.36], [1.7, 4.08, 7.92], [2.74, 6.17, 2.18], [10.31, 0.9, 6.49], [6.4, 8.13, 0.6], [10.38, 8.07, 1.69], [1.34, 9.91, 4.5]], "O": [[6.37, 9.82, 2.58], [3.16, 3.69, 2.5], [7.6, 8.51, 6.96], [4.85, 7.91, 7.28], [0.02, 7.24, 11.11], [9.19, 3.21, 8.1], [0.15, 9.8, 2.46], [2.17, 10.99, 11.1], [0.41, 1.66, 8.36], [3.18, 7.91, 4.56], [4.04, 4.64, 0.34], [0.59, 6.9, 2.99], [1.82, 0.7, 5.28], [7.31, 9.98, 9.8], [3.39, 10.29, 2.91], [9.14, 6.17, 8.05], [5.21, 4.77, 4.42], [6.06, 7.84, 4.78], [9.36, 5.74, 1.84], [0.71, 2.07, 11.15], [9.68, 0.05, 11.15], [5.44, 1.59, 4.49], [4.99, 10.29, 0.06], [0.07, 4.43, 6.22], [6.75, 5.94, 1.72], [7.92, 0.69, 6.42], [9.75, 4.56, 11.01], [0.28, 5.77, 8.97], [2.12, 5.09, 4.38], [5.81, 1.78, 7.77], [0.82, 7.45, 5.96], [10.75, 10.12, 5.83], [7.56, 3.7, 3.46], [7.42, 5.02, 6.37], [5.33, 4.91, 9.21], [10.88, 4.13, 3.37], [9.84, 8.41, 9.32], [5.46, 10.35, 5.0], [2.07, 1.42, 1.99], [9.87, 2.69, 1.45], [10.84, 1.27, 3.78], [7.96, 0.84, 3.14], [7.33, 1.33, 9.99], [5.62, 10.4, 7.65], [9.32, 11.1, 8.53], [7.87, 6.38, 10.59], [5.49, 0.82, 2.08], [2.72, 2.88, 9.77], [3.29, 5.75, 6.78], [2.72, 5.59, 9.35], [9.63, 6.33, 5.21], [9.21, 2.96, 5.44], [4.62, 7.58, 2.07], [8.6, 9.18, 0.55], [4.1, 1.87, 0.36], [3.37, 0.4, 8.67], [2.07, 8.14, 8.64], [3.19, 3.12, 6.02], [5.23, 7.44, 10.07], [7.0, 3.54, 0.35], [2.81, 7.15, 11.25], [1.06, 4.61, 0.99], [2.89, 9.74, 6.54]], "Ti": [[9.1, 9.93, 10.02], [6.29, 0.15, 3.64], [7.9, 5.09, 0.59], [1.54, 6.96, 9.93], [10.67, 4.4, 1.49], [6.0, 9.0, 6.33], [3.64, 4.74, 5.34], [4.17, 5.88, 10.37]], "Zr": [[3.64, 11.35, 1.19], [0.21, 5.92, 4.69], [9.25, 2.51, 3.45], [7.19, 0.2, 8.23], [9.94, 6.33, 9.91]]}}, "density": {"method": "The volume that VASP's r²SCAN+rVV10 gave after the learned potential's quench.", "known_error": "It was 4% from the measured density (root mean square) in 45 oxide glasses and dense films.", "g_per_cm3": 5.94}, "thermal_conductivity": {"method": "Calculated by the harmonic theory of Allen and Feldman, in r²SCAN+rVV10 without spin, by our plane-wave PAW DFT code. That relaxed the cell's atoms again at its volume, to 0.003 eV/Å, and found its force constants by perturbation theory, at 500 eV and Γ. They were interpolated to 4×4×4 wavevectors, with the long-ranged forces of the Born charges. A mode's diffusivity sums its couplings to the others by the heat flux, and we gave that sum's delta function a Gaussian's standard deviation of 0.98 meV, which is four spacings of the lower half of the modes. The modes have Bose–Einstein statistics, and the structure is frozen at every temperature. Anharmonicity, the long free paths of sound waves, any electrons' heat and a film's interfaces are left out.", "known_error": "It usually reads low, and it failed its check on films. For about 55 bulk oxide glasses at room temperature, it gave a median 0.8 of the measured value, and 0.65 to 1.1 for eight in ten. About a quarter of those were measured as diffusivities, which we multiplied by our own heat capacities. For 19 oxide and nitride films the median was 0.8 too, but that range was 0.5 to 1.6, and it predicted the changes between one laboratory's films no better than assuming none. In–Zn and In–Ga–Zn oxides read 0.45 to 0.75, and no oxide of Hf or Zr could be checked. Other temperatures are nearly unchecked, and the cold values can be much lower still, as Si₃N₄'s was at 100 K.", "at_300_k_w_per_m_k": 0.736, "along_x_y_and_z_at_300_k_w_per_m_k": [0.729, 0.727, 0.754], "by_temperature_w_per_m_k": {"100 K": 0.382, "150 K": 0.519, "200 K": 0.618, "250 K": 0.688, "300 K": 0.736, "400 K": 0.796, "500 K": 0.829, "600 K": 0.849}}, "dielectric_response": {"method": "Perturbation theory in r²SCAN+rVV10 by our DFT code, on a shifted 2×2×2 mesh, with the ions' part from the harmonic modes at Γ. One soft mode can dominate that part in a cell.", "known_error": "These weren't themselves checked against measurements. In 356 oxide cells both constants were a median 2% above those of a method in VASP, whose static constant erred by about 25% against measured oxides. That one was 1.6 to 1.8 times too high for five of nine films with much La or Zr, and only 0.4 to 0.6 of the four highest measured constants, those of Nb₂O₅, SrTa₂O₆, LaLuO₃ and a bismuth borate.", "electronic_dielectric_constant": 4.29, "static_dielectric_constant": 21.1, "mean_born_charges_e": {"Hf": 4.86, "La": 4.24, "O": -2.54, "Ti": 4.28, "Zr": 5.03}}, "notes_on_the_results": {"remarks": ["One melt gave no relaxation. The relaxation stalled."]}, "run_times": ["r²SCAN+rVV10 relaxation, perturbation theory with a field and Allen–Feldman sums in our DFT code (99 atoms): 749 s on 16 vCPUs (AMD EPYC)."]}